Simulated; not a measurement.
{"property": "hyperfine couplings of a paramagnetic defect, as ESR and ENDOR would see them", "host": "monoclinic HfO₂", "formula": "HfO2", "defect": "Ag on a site of Hf", "symbol": "Ag_Hf", "charge": 2, "spin_S": "1/2", "method": "Every coupling is calculated by DFT, and not measured, in the plane-wave PAW program VASP 6.6.1 (a patched build), with the tensors as in Szász, Hornos, Marsman and Gali (Phys. Rev. B 88, 075202). Each is under its method's name: the screened hybrid HSE06; DD-PBE0, an unscreened hybrid with a share of 1/ε∞ = 0.22 of exact exchange (with ε∞ from r²SCAN in our DFT code); the meta-GGA r²SCAN; or the GGA PBEsol. With less exact exchange a trapped carrier tends to spread further. The cell has 144 sites, on r²SCAN's lattice from our DFT code, with the Γ point alone, a cutoff of 400 eV and the PAW files Ag_sv_GW, Hf_sv and O. The starting structure and the spin came from an earlier search over sites, shapes and spins, in r²SCAN and HSE06 in our DFT code. HSE06 relaxed it at that spin, aiming at forces under 0.05 eV/Å. Each method was then made self-consistent at that one structure and spin, from HSE06's orbitals. The contact term includes VASP's perturbative term for the core's polarisation at Ag and O, which VASP finds with a GGA's potential in every method. It leaves out the frozen core's polarisation at Hf. No quadrupole coupling is given for Hf, as the field gradient there depends too much on the PAW file or on spin–orbit coupling. The calculation is scalar-relativistic, with no spin–orbit coupling, and so has no g shift and no orbital term. It has no vibrations either. Nuclear spins, moments and abundances are from EasySpin's table, after Stone (IAEA INDC(NDS)-0658 and 0650).", "lab_check": "For nuclei other than transition-metal guests' own, the method passed its check against 73 measured couplings of 45 centres: HSE06's median error in a coupling's size was 7%, with 65 within 30%. DD-PBE0's was 7%, r²SCAN's 10% and PBEsol's 19%. HSE06's median error in 16 measured quadrupole couplings' sizes was 8%, and 58 of 71 centres had the point group of their source's model. Signs weren't checked, and many of the measured values were read from abstracts or from others' tables. Another 8 measured centres have no finished calculation.", "known_error": "In tests in HSE06 on a few centres, the largest coupling of the atom with the most spin changed by up to 7% in a cell twice as large (5 centres, in SiC, AlN, Si₃N₄ and HfO₂), by up to 3% with a higher cutoff and finer grids (9 centres), and by under 1% when relaxed further (10). In the first two of those tests, weaker couplings changed by up to 11% and 6%. All of those were at the Γ point. For five more centres in smaller cells of InGaZnO₄, In₂O₃ and ZnO, three of them at a mean-value point, the higher cutoff and finer grids changed none by over 4%. In narrower gaps the spin reaches further, and the errors are larger: for Se⁺ in Si, in PBEsol, 512 sites on a mesh changed the nearest Si's coupling by about 20%, and a weaker one by over a factor of two. Each PAW file was tested on a few small radicals or free ions, against all-electron X2C in PySCF in the same functional, with the coupling's operator by our own code. Each isotope below has VASP's error in a for the worst test with s-like spin, and for the worst with pure p or d spin, whose a comes from polarisation alone, where there was such a test. Those errors are percentages of the all-electron HSE06 value, and a positive one lies on the side away from zero. With p or d spin, much of r²SCAN's and PBEsol's difference from HSE06 in a is this error in the core's treatment, so b and the atoms' spins compare the functionals more fairly. The field gradients weren't tested in that way. Quadrupole couplings of B, Zn, Ga, Ge and In may be somewhat off. Searching 47 defects again, with three times the random moves, found a state that was over 0.1 eV lower at 5 of their 154 stable charges (3%), all in oxides.", "definitions": "Couplings are for H = S·A·I, with the state's whole spin S, and include the sign of the isotope's magnetic moment. The isotropic part a is the contact term. The axial part b is half of the dipolar principal value of largest size, so an axial tensor has a + 2b along its axis and a − b across it. At g = 2, 28.0 MHz splits a line by 1 mT. Vzz is the electric field gradient's principal value of largest size, and η is |Vxx − Vyy|/|Vzz|. In the methods other than HSE06, b and Vzz are from the principal values whose axes lie nearest to HSE06's. An atom's spin is the net spin, in electrons, of all the space that is nearer to it than to any other atom, so a vacancy's is shared among its neighbours. The parts by angular momentum are those within its PAW sphere, which misses much of a diffuse orbital and can take in some of a neighbour's. Places are in Å from the defect's middle. They and the axes are in the Cartesian frame of the primitive cell below. A small v is a vacancy.", "notes": ["Another state, with S = 3/2, was relaxed too, and in HSE06 lies 0.17 eV above this one."], "structure_in_HSE06": {"in_words": "One Ag lies on a 7-fold site of Hf, with 6 O at 1.95 to 2.10 Å.", "atoms_as_element_x_y_z_spin": ["Ag 0.00 0.00 0.00 0.00", "O 1.72 -0.93 0.05 -0.01", "O 0.69 0.77 1.66 -0.03", "O 0.93 1.52 -0.95 0.04", "O -1.07 -1.43 0.95 -0.01", "O -1.59 1.17 0.63 0.03", "O -0.77 -1.12 -1.60 0.08", "O -1.43 1.31 -2.07 0.78"]}, "spin_on_all_atoms_by_element": {"HSE06": {"Ag": 0.0, "Hf": -0.03, "O": 1.03}, "DD-PBE0": {"Ag": 0.0, "Hf": -0.03, "O": 1.03}, "r²SCAN": {"Ag": 0.0, "Hf": -0.03, "O": 1.03}, "PBEsol": {"Ag": 0.0, "Hf": -0.03, "O": 1.03}}, "isotopes": {"¹⁰⁷Ag": {"I": "1/2", "γ/2π_MHz/T": -1.731, "natural_abundance_percent": 51.839, "tests_on_radicals": {"with pure d spin": {"all_electron_a_in_HSE06_MHz": 108, "VASP's_error_percent": {"HSE06": 2}}, "with s-like spin": {"all_electron_a_in_HSE06_MHz": -1759, "VASP's_error_percent": {"HSE06": 1, "r²SCAN": 1, "PBEsol": 0}}, "VASP's_error_in_b_in_HSE06_percent": 1}}, "¹⁷O": {"I": "5/2", "γ/2π_MHz/T": -5.774, "Q_barn": -0.0256, "natural_abundance_percent": 0.038, "tests_on_radicals": {"with s-like spin": {"all_electron_a_in_HSE06_MHz": -275, "VASP's_error_percent": {"HSE06": 3, "r²SCAN": 15, "PBEsol": 6}}, "with pure p spin": {"all_electron_a_in_HSE06_MHz": -58.8, "VASP's_error_percent": {"HSE06": 5, "r²SCAN": 69, "PBEsol": 19}}, "VASP's_error_in_b_in_HSE06_percent": 2}}, "¹⁷⁷Hf": {"I": "7/2", "γ/2π_MHz/T": 1.728, "Q_barn": 3.37, "natural_abundance_percent": 18.6, "tests_on_radicals": {"with pure d spin": "none", "with s-like spin": {"all_electron_a_in_HSE06_MHz": 511, "VASP's_error_percent": {"HSE06": 10, "r²SCAN": 10, "PBEsol": 12}}, "VASP's_error_in_b_in_HSE06_percent": -7}}}, "about_the_shells": "No symmetry was imposed on the runs. The approximate point group has those of the crystal's operations that keep the nearby atoms within 0.07 Å (0.2 Å in a flexible network, if its bonds match), and the main spins and their couplings within 15%, in HSE06 or on a mesh if one was run. Spins and tensors are averaged over it, since the supercell and its k-point often have less symmetry than the defect. Where they split like nuclei by more than that, the group found is too low. A shell is the nuclei of one element that lie about as far from the defect's middle and whose principal values match within about 5% of the largest, by symmetry or by chance. Its values are their mean, and its place, neighbours and axis are those of one of them. Only the defect's own atoms, those with the most spin and the most strongly coupled are given, and none that lies nearly as close to the defect's image in the next cell. The values are for one frozen structure, whose spin can be gathered on fewer atoms than ESR finds. A real centre that hops or tunnels between like distortions shows their average, and one on another of the host's sites may differ.", "approximate_point_group": "C1", "shells": [{"nucleus": "¹⁰⁷Ag", "count": 1, "role": "the defect's own", "place_Å": "0.00 0.00 0.00", "from_the_nearest_atom_with_the_most_spin_Å": 2.84, "neighbours": "6 O at 1.95 to 2.10 Å", "spin_on_each_atom": {"HSE06": -0.002, "DD-PBE0": -0.002, "r²SCAN": -0.003, "PBEsol": -0.003}, "spin_in_its_sphere_in_HSE06": {"p": -0.001, "d": 0.002}, "isotropic_a_MHz": {"HSE06": 3.64, "DD-PBE0": 3.44, "r²SCAN": 3.0, "PBEsol": 1.89}, "core's_part_of_a_in_HSE06_MHz": 0.09, "axial_b_MHz": {"HSE06": 0.21, "DD-PBE0": 0.21, "r²SCAN": 0.23, "PBEsol": 0.22}, "principal_values_in_HSE06_MHz": [4.05, 3.61, 3.26]}, {"nucleus": "¹⁷O", "count": 1, "role": "the one with the most spin in HSE06", "place_Å": "-1.43 1.31 -2.07", "neighbours": "3 Hf at 2.15 to 2.21 Å", "spin_on_each_atom": {"HSE06": 0.777, "DD-PBE0": 0.76, "r²SCAN": 0.677, "PBEsol": 0.519}, "spin_in_its_sphere_in_HSE06": {"s": 0.012, "p": 0.642}, "isotropic_a_MHz": {"HSE06": -48.8, "DD-PBE0": -45.6, "r²SCAN": -86.1, "PBEsol": -22.1}, "core's_part_of_a_in_HSE06_MHz": 102, "axial_b_MHz": {"HSE06": -120, "DD-PBE0": -117, "r²SCAN": -106, "PBEsol": -78.7}, "principal_values_in_HSE06_MHz": [-288, 71.1, 70.4], "axis_of_b_in_HSE06": "0.50 -0.54 0.67", "quadrupole_coupling_eQVzz/h_MHz": {"HSE06": -12.9, "DD-PBE0": -12.6, "r²SCAN": -10.8, "PBEsol": -7.25}, "η_in_HSE06": 0.05}, {"nucleus": "¹⁷O", "count": 1, "place_Å": "-3.02 3.31 -2.58", "from_the_nearest_atom_with_the_most_spin_Å": 2.61, "neighbours": "3 Hf at 2.06 to 2.11 Å", "spin_on_each_atom": {"HSE06": 0.093, "DD-PBE0": 0.1, "r²SCAN": 0.118, "PBEsol": 0.135}, "spin_in_its_sphere_in_HSE06": {"s": 0.002, "p": 0.083}, "isotropic_a_MHz": {"HSE06": -13.3, "DD-PBE0": -12.6, "r²SCAN": -18.7, "PBEsol": -9.39}, "core's_part_of_a_in_HSE06_MHz": 13.5, "axial_b_MHz": {"HSE06": -16.0, "DD-PBE0": -16.9, "r²SCAN": -19.5, "PBEsol": -20.9}, "principal_values_in_HSE06_MHz": [-45.3, 2.9, 2.51], "axis_of_b_in_HSE06": "-0.65 0.76 0.03", "quadrupole_coupling_eQVzz/h_MHz": {"HSE06": -0.81, "DD-PBE0": -0.93, "r²SCAN": -1.26, "PBEsol": -1.51}, "η_in_HSE06": 0.8}, {"nucleus": "¹⁷O", "count": 1, "place_Å": "-0.77 -1.12 -1.60", "from_the_nearest_atom_with_the_most_spin_Å": 2.56, "neighbours": "1 Ag at 2.10 Å and 3 Hf at 2.23 to 2.50 Å", "spin_on_each_atom": {"HSE06": 0.077, "DD-PBE0": 0.077, "r²SCAN": 0.074, "PBEsol": 0.072}, "spin_in_its_sphere_in_HSE06": {"s": 0.002, "p": 0.069}, "isotropic_a_MHz": {"HSE06": -15.3, "DD-PBE0": -14.3, "r²SCAN": -15.5, "PBEsol": -8.69}, "core's_part_of_a_in_HSE06_MHz": 11.2, "axial_b_MHz": {"HSE06": -10.4, "DD-PBE0": -10.6, "r²SCAN": -11.3, "PBEsol": -10.6}, "principal_values_in_HSE06_MHz": [-36.0, -8.09, -1.73], "axis_of_b_in_HSE06": "-0.11 0.99 0.02", "quadrupole_coupling_eQVzz/h_MHz": {"HSE06": -7.78, "DD-PBE0": -7.7, "r²SCAN": -7.27, "PBEsol": -7.06}, "η_in_HSE06": 0.22}, {"nucleus": "¹⁷O", "count": 1, "place_Å": "0.93 1.52 -0.95", "from_the_nearest_atom_with_the_most_spin_Å": 2.63, "neighbours": "1 Ag at 2.02 Å and 2 Hf at 2.16 to 2.22 Å", "spin_on_each_atom": {"HSE06": 0.042, "DD-PBE0": 0.042, "r²SCAN": 0.052, "PBEsol": 0.06}, "spin_in_its_sphere_in_HSE06": {"s": 0.001, "p": 0.038}, "isotropic_a_MHz": {"HSE06": -7.54, "DD-PBE0": -7.15, "r²SCAN": -9.63, "PBEsol": -5.94}, "core's_part_of_a_in_HSE06_MHz": 6.13, "axial_b_MHz": {"HSE06": -7.18, "DD-PBE0": -7.35, "r²SCAN": -8.64, "PBEsol": -9.25}, "principal_values_in_HSE06_MHz": [-21.9, -0.96, 0.24], "axis_of_b_in_HSE06": "0.95 0.25 0.20", "quadrupole_coupling_eQVzz/h_MHz": {"HSE06": -11.7, "DD-PBE0": -11.5, "r²SCAN": -10.7, "PBEsol": -10.1}, "η_in_HSE06": 0.37}, {"nucleus": "¹⁷⁷Hf", "count": 1, "place_Å": "-1.90 -0.35 -3.36", "from_the_nearest_atom_with_the_most_spin_Å": 2.15, "neighbours": "7 O at 2.02 to 2.24 Å", "spin_on_each_atom": {"HSE06": -0.011, "DD-PBE0": -0.011, "r²SCAN": -0.011, "PBEsol": -0.008}, "spin_in_its_sphere_in_HSE06": {"s": -0.001, "p": -0.001, "d": -0.011}, "isotropic_a_MHz": {"HSE06": -18.7, "DD-PBE0": -18.2, "r²SCAN": -17.9, "PBEsol": -13.6}, "axial_b_MHz": {"HSE06": 0.59, "DD-PBE0": 0.57, "r²SCAN": 0.45, "PBEsol": 0.1}, "principal_values_in_HSE06_MHz": [-19.8, -18.7, -17.5]}, {"nucleus": "¹⁷⁷Hf", "count": 2, "place_Å": "0.36 2.26 -2.90", "from_the_nearest_atom_with_the_most_spin_Å": 2.2, "neighbours": "7 O at 2.01 to 2.28 Å", "spin_on_each_atom": {"HSE06": -0.01, "DD-PBE0": -0.01, "r²SCAN": -0.01, "PBEsol": -0.008}, "spin_in_its_sphere_in_HSE06": {"p": -0.001, "d": -0.009}, "isotropic_a_MHz": {"HSE06": -15.0, "DD-PBE0": -14.6, "r²SCAN": -14.5, "PBEsol": -11.1}, "axial_b_MHz": {"HSE06": 0.76, "DD-PBE0": 0.75, "r²SCAN": 0.74, "PBEsol": 0.56}, "principal_values_in_HSE06_MHz": [-16.4, -15.2, -13.5]}, {"nucleus": "¹⁷O", "count": 1, "place_Å": "-1.59 1.17 0.63", "from_the_nearest_atom_with_the_most_spin_Å": 2.71, "neighbours": "1 Ag at 2.07 Å and 3 Hf at 2.17 to 2.36 Å", "spin_on_each_atom": {"HSE06": 0.034, "DD-PBE0": 0.033, "r²SCAN": 0.029, "PBEsol": 0.027}, "spin_in_its_sphere_in_HSE06": {"s": 0.001, "p": 0.03}, "isotropic_a_MHz": {"HSE06": -5.26, "DD-PBE0": -5.06, "r²SCAN": -4.94, "PBEsol": -1.9}, "core's_part_of_a_in_HSE06_MHz": 4.95, "axial_b_MHz": {"HSE06": -5.42, "DD-PBE0": -5.33, "r²SCAN": -4.96, "PBEsol": -4.46}, "principal_values_in_HSE06_MHz": [-16.1, 1.16, -0.84], "axis_of_b_in_HSE06": "-0.34 0.23 0.91", "quadrupole_coupling_eQVzz/h_MHz": {"HSE06": -7.6, "DD-PBE0": -7.54, "r²SCAN": -7.17, "PBEsol": -6.79}, "η_in_HSE06": 0.2}], "agreement_between_methods": {"about": "Each is against HSE06. The overlap is 1 − Σ|s − s′|/Σ(|s| + |s′|) over all atoms, and is 1 where their spins are the same. The counts and the mean are over the shells above that have a principal value of 5 MHz or more in HSE06, and the mean is of the changes' sizes, in the principal value whose axis lies nearest to that of HSE06's largest. DD-PBE0 has nearly HSE06's share of exact exchange in this host, so their agreement is little test.", "DD-PBE0": {"overlap_of_the_atoms'_spins": 0.98, "shells_with_the_same_sign_of_a": "7 of 7", "same_strongest_shell": true, "mean_change_in_the_largest_principal_value_percent": 2}, "r²SCAN": {"overlap_of_the_atoms'_spins": 0.9, "shells_with_the_same_sign_of_a": "7 of 7", "same_strongest_shell": true, "mean_change_in_the_largest_principal_value_percent": 11}, "PBEsol": {"overlap_of_the_atoms'_spins": 0.76, "shells_with_the_same_sign_of_a": "7 of 7", "same_strongest_shell": true, "mean_change_in_the_largest_principal_value_percent": 24}}, "host_crystal": {"space_group": "P2_1/c", "primitive_cell_Å": ["5.1136 0.0000 -0.0068", "0.0000 5.1816 0.0000", "-0.8647 0.0000 5.2237"], "supercell_matrix": [[-1, 2, -1], [1, 2, 1], [2, -1, -1]], "nearest_image_Å": 12.4}, "run_times": ["a rough start in PBEsol or PBEsol+U, an HSE06 relaxation, and the couplings in HSE06 and then in the three other methods, in VASP (144 atoms): 11,806 s on 16 vCPUs (AMD EPYC).", "a rough start in PBEsol or PBEsol+U and an HSE06 relaxation of the other state, in VASP (144 atoms): 5,837 s on 16 vCPUs (AMD EPYC)."]}